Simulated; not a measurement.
{"formula": "CoAs3", "space_group": "Im-3", "property": "infrared spectrum", "method": {"name": "r²SCAN, from the harmonic vibrations at Γ and the Born charges", "program": "dft", "known_error": "In our tests of r²SCAN on 200 measured infrared and Raman lines of 41 crystals, half of the frequencies were within 1.6% and nine in ten within 7%, soft ones worst, but no intensity was compared with a measurement."}, "notes": ["By symmetry, the optical modes are 2Ag + 2Eg + 4Tg, seen in Raman spectra alone; 7Tu, seen in infrared spectra alone; and 2Au + 2Eu, seen in neither.", "Only a few kinds of bond are examined in naming a mode's motion, so it may also stretch others.", "The lines are at their harmonic, transverse frequencies. Stability away from Γ wasn't calculated. Intensities are areas, averaged over directions and for a mole of the formula as it's written. A relative one has the largest as 100, and is null where symmetry forbids the line. Only the main shares of the kinetic energy are given."], "caution": "Some of these results are doubtful; see the notes after them.", "structure": {"cell": {"a": 8.2}, "sites": [["Co", "8c", 0.25, 0.25, 0.25], ["As", "24g", 0, 0.1507, 0.3417]], "relaxed_in": "r²SCAN", "starting_structure": "a measured one from the Crystallography Open Database"}, "values": {"infrared_active_lines": 7, "strongest_line_cm-1": null}, "ground_state": {"method": "r²SCAN", "program": "dft", "energy_above_hull_meV_per_atom": 0, "magnetic_order": "none"}, "notes_on_the_results": {"notes": ["In r²SCAN the least direct gap is only 0.18 eV, under our limit of 0.3 eV, below which the response to a field may not be converged. So the spectrum's numbers are only as calculated, and none but the number of lines counts as a value.", "The Born charges, as means over directions and each element's atoms, are −5.03 for Co and 1.68 for As. A line's dipole needn't follow from the mean Born charges, since their principal values run from 1.09 to 2.36 for As. A flat surface's strongest phonon polariton, at which the permittivity is −1, lies at 333 cm⁻¹.", "The highest longitudinal wave lies at 333 cm⁻¹.", "The remaining notes are on the crystal's structure and ground state.", "In r²SCAN, a gap as narrow as this crystal's is often half the real one, or less."]}, "run_times": {"this_property": ["r²SCAN DFPT Γ-point phonons, permittivity and Born charges with their ground state (16 atoms, 6×6×6 k-mesh, 13×13×13 k-mesh for the density and further k-points of its own for the field's response): 3.2 min on 16 vCPUs (AMD EPYC)."]}}